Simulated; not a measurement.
{"material": "amorphous Ta₅₉Al₂₈Bi₁₃ oxide", "nominal_atomic_percent": {"Al": 9.06, "Bi": 4.21, "O": 67.64, "Ta": 19.09}, "how_its_cells_were_made": "The learned potential PET-MAD-S 1.6 cooled 6 melts of about 99 atoms (starting temperature 4100 to 4500 K) at 90 to 98 K/ps, with its pressure corrected to DFT's, to 45% of their starting temperature, and then to 300 K in a few ps. VASP, in r²SCAN+rVV10 without spin, then relaxed each glass's atoms and volume at 0 K. Springs kept the hot anions from pairing. So fast a quench leaves more disorder than a real glass has, and the composition may really crystallise or unmix.", "cells": 6, "density": {"method": "The volume that VASP's r²SCAN+rVV10 gave after the learned potential's quench.", "known_error": "It was 4% from the measured density (root mean square) in 45 oxide glasses and dense films.", "g_per_cm3": 6.7}, "thermal_conductivity": {"method": "Calculated by the harmonic theory of Allen and Feldman, in r²SCAN+rVV10 without spin, by our plane-wave PAW DFT code. That relaxed each cell's atoms again at its volume, to 0.003 eV/Å, and found its force constants by perturbation theory, at 500 eV and Γ. They were interpolated to 4×4×4 wavevectors, with the long-ranged forces of the Born charges. A mode's diffusivity sums its couplings to the others by the heat flux, and we gave that sum's delta function a Gaussian's standard deviation of 1.1 to 1.2 meV, which is four spacings of the lower half of the modes. The modes have Bose–Einstein statistics, and the structure is frozen at every temperature. Anharmonicity, the long free paths of sound waves, any electrons' heat and a film's interfaces are left out.", "known_error": "It usually reads low, and it failed its check on films. For about 55 bulk oxide glasses at room temperature, it gave a median 0.8 of the measured value, and 0.65 to 1.1 for eight in ten. About a quarter of those were measured as diffusivities, which we multiplied by our own heat capacities. For 19 oxide and nitride films the median was 0.8 too, but that range was 0.5 to 1.6, and it predicted the changes between one laboratory's films no better than assuming none. In–Zn and In–Ga–Zn oxides read 0.45 to 0.75, and no oxide of Hf or Zr could be checked. Other temperatures are nearly unchecked, and the cold values can be much lower still, as Si₃N₄'s was at 100 K.", "numerical_tests": "In tests on three to fourteen oxide cells each, other k-points, a higher cutoff or HSE06 moved the value at 300 K by under 2%. Twice the atoms moved Al₂O₃'s by 2%, and SiO₂'s by −1 ± 8%. VASP's force constants, with our own sum, agreed within 3% in two cells.", "cautions": ["Some of these results are doubtful; see the notes after them."], "at_300_k_w_per_m_k": 0.634, "its_standard_error_over_the_cells": 0.03, "by_cell_at_300_k_w_per_m_k": {"1": 0.538, "2": 0.639, "3": 0.725, "4": 0.656, "5": 0.654, "6": 0.595}, "thermal_diffusivity_at_300_k_mm2_per_s": 0.296, "by_temperature_w_per_m_k": {"100 K": 0.32, "150 K": 0.436, "200 K": 0.522, "250 K": 0.586, "300 K": 0.634, "400 K": 0.699, "500 K": 0.737, "600 K": 0.761}, "notes_on_the_results": {"cautions": ["In cell 3, some interpolated modes away from Γ are imaginary, and are left out."]}}, "minimum_thermal_conductivity": {"method": "Cahill and Pohl's formula, for comparison, with the speeds of sound from Voigt's averages of VASP's r²SCAN+rVV10 elastic constants. For those a learned potential proposed how the ions follow a strain.", "known_error": "For about 75 oxides and nitrides, the value at 300 K was a median 1.0 times the measured one, and 0.7 to 1.6 for eight in ten. Such cells' Young's moduli average about a fifth under the measured ones, so the speeds are probably a tenth low.", "longitudinal_and_transverse_speeds_km_per_s": [4.0, 2.24], "at_300_k_w_per_m_k": 0.76, "at_high_temperature_w_per_m_k": 0.81}, "thermodynamics": {"method": "Our harmonic sums over the same r²SCAN+rVV10 modes of our DFT code, at constant volume.", "known_error": "They weren't checked against measurements. They leave out anharmonicity, expansion, the glass transition and the configurational entropy.", "heat_capacity_j_per_g_k": {"100 K": 0.137, "150 K": 0.2, "200 K": 0.251, "250 K": 0.29, "300 K": 0.32, "400 K": 0.36, "500 K": 0.384, "600 K": 0.399}, "vibrational_entropy_at_300_k_j_per_k_and_mole_of_atoms": 19.9, "zero_point_energy_mev_per_atom": 74.0}, "vibrations": {"method": "Our sums over the same harmonic r²SCAN+rVV10 modes and Allen–Feldman diffusivities of our DFT code, with the cells pooled. A participation ratio is 1 where all atoms share a mode's energy equally.", "known_error": "They weren't checked against measurements. In four cells of various glasses, VASP's wavenumbers agreed within about 5 cm⁻¹ (root mean square). So small a cell describes the lowest band poorly, and overstates a localised mode's participation ratio.", "columns": ["per cent of the modes", "their mean diffusivity in mm²/s", "per cent of the conductivity at 300 K", "their mean participation ratio at Γ", "per cent of the infrared intensity at Γ, by the Born charges of every cell"], "by_wavenumber_per_cm": {"0 to 100": [11.5, 0.443, 23.5, 0.2, 1.0], "100 to 200": [16.1, 0.305, 22.0, 0.33, 4.2], "200 to 300": [15.6, 0.302, 19.5, 0.4, 10.4], "300 to 400": [13.4, 0.277, 13.8, 0.36, 11.7], "400 to 500": [11.1, 0.202, 7.3, 0.26, 11.5], "500 to 600": [8.9, 0.185, 4.4, 0.21, 15.1], "600 to 700": [8.0, 0.224, 3.9, 0.21, 21.8], "700 to 800": [5.9, 0.276, 2.9, 0.2, 13.8], "800 to 900": [4.9, 0.295, 2.0, 0.17, 6.3], "900 to 1000": [4.0, 0.172, 0.7, 0.12, 3.6], "1000 to 1100": [0.6, 0.049, 0.0, 0.04, 0.6]}}, "dielectric_response": {"method": "Perturbation theory in r²SCAN+rVV10 by our DFT code, on a shifted 2×2×2 mesh, with the ions' part from the harmonic modes at Γ. One soft mode can dominate that part in a cell, so these are medians over every cell.", "known_error": "These weren't themselves checked against measurements. In 356 oxide cells both constants were a median 2% above those of a method in VASP, whose static constant erred by about 25% against measured oxides. That one was 1.6 to 1.8 times too high for five of nine films with much La or Zr, and only 0.4 to 0.6 of the four highest measured constants, those of Nb₂O₅, SrTa₂O₆, LaLuO₃ and a bismuth borate.", "electronic_dielectric_constant": 3.93, "static_dielectric_constant": 16.5, "mean_born_charges_e": {"Al": 3.17, "Bi": 4.23, "O": -2.32, "Ta": 5.78}}, "run_times": ["r²SCAN+rVV10 relaxation, perturbation theory with a field and Allen–Feldman sums in our DFT code, 6 runs (98 to 99 atoms): 504 to 610 s each on 16 vCPUs (AMD EPYC)."]}